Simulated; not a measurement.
{"formula": "SiTe2", "space_group": "I-42d", "property": "electronic permittivity and Born charges", "method": {"name": "HSE06 perturbation theory, with the ions held, on the structure from r²SCAN+rVV10", "program": "dft", "known_error": "In our tests of HSE06 on 19 crystals without moments, the electronic permittivity was typically 2% from the measured one, and at worst 35% too low."}, "notes": ["The indices and the reflectance, at normal incidence, hold well below the gap and above the vibrations, and the polarisability is by Clausius and Mossotti's relation. A single permittivity is a mean over directions, and the single index and the reflectance follow from the mean electronic permittivity. The principal indices are listed lowest first, and the birefringence is their spread.", "Tensors have x along a and y in the plane of a and b, and a Born tensor is that of the atom at its site's listed position, with a row for each direction of the field.", "The structure's stability wasn't tested in HSE06.", "The values leave out spin–orbit coupling.", "The remaining notes are on the crystal's structure and ground state.", "Without spin–orbit coupling, a narrow gap in r²SCAN+rVV10 of a compound of Sb, Te, Hg or Tl can be too wide as well as too narrow.", "With spin–orbit coupling a gap in r²SCAN+rVV10 is usually too narrow, so it needn't be nearer the real one than the gap without."], "caution": "Some of these results are doubtful; see the notes after them.", "structure": {"cell": {"a": 6.337, "c": 9.912}, "sites": [["Si", "4a", 0, 0, 0], ["Te", "8d", 0.2403, 0.25, 0.125]], "relaxed_in": "r²SCAN+rVV10", "starting_structure": "a calculated one from the Open Quantum Materials Database"}, "values": {"electronic_permittivity": 7.74, "refractive_index": 2.78, "principal_refractive_indices": [2.766, 2.79, 2.79], "birefringence": 0.024, "reflectance_below_the_gap": 0.222, "electronic_polarisability_Å3_per_formula_unit": 16.4, "electronic_permittivity_tensor": [[7.79, 0, 0], [0, 7.79, 0], [0, 0, 7.65]], "born_charges_e": [{"site": "Si", "mean": 2.36, "tensor": [[2.44, -1.02, 0], [1.02, 2.44, 0], [0, 0, 2.22]]}, {"site": "Te", "mean": -1.18, "tensor": [[-0.75, 0, 0], [0, -1.69, -0.41], [0, -0.32, -1.11]]}]}, "ground_state": {"method": "r²SCAN+rVV10", "program": "dft", "energy_above_hull_meV_per_atom": 3, "magnetic_order": "none"}, "notes_on_the_results": {"notes": ["Where the gap without exact exchange is narrow or closed, as it is here, HSE06's electronic permittivity can be far off."]}, "run_times": {"this_property": ["HSE06 single point (6 atoms, 3×3×3 k-mesh): 12 s on 16 vCPUs (AMD EPYC).", "HSE06 DFPT permittivity and Born charges with their ground state (6 atoms, 3×3×3 k-mesh, 4×4×4 k-mesh for the field's response in a reduced basis, 8×8×8 k-mesh for the sum of the electric susceptibility, 2×2×2 k-mesh for the exact exchange in that response): 9.1 min on 16 vCPUs (AMD EPYC).", "Together these used 2.5 vCPU-hours."]}}